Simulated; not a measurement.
{"formula": "YPd4Ga2Al", "space_group": "R-3m", "property": "optical response and colour of a metal", "method": {"name": "r²SCAN", "program": "dft", "known_error": "In our tests on 21 metals, its reflectance near 633 nm missed the measured one by 4 percentage points in the median, but by 19 to 28 in copper, TiN and AuAl₂, and in an earlier test by 38 in VN."}, "notes": ["The spectrum is that of independent particles, without local fields or spin–orbit coupling. The free electrons' damping isn't calculated, but taken as 0.1 eV. The transitions between bands are smeared by 0.1 eV, and their lifetimes, which would smooth peaks and dips, are left out.", "A reflectance is a flat surface's at normal incidence, and the colour is that of its mirror reflection in daylight. They and ε are means over polarisations. The film is free-standing and has that mean ε, and the sunlight is AM1.5G. The sphere is far smaller than the wavelength, and a value for a range is a mean over photon energy.", "The lowest plasmon is taken as the first energy at which ε₁ rises through zero with an ε₂ under 2, or under 5 if that zero is sharp. The strongest peak of energy loss can lie far higher. Over 8 eV ε₁ often grazes zero, so the plasmon can be many eV wide, and another zero could have counted. Its energy hasn't been tested against measurement."], "values": {"unscreened_plasma_energy_of_free_electrons_eV": 5.84, "least_unscreened_plasma_energy_over_polarisations_eV": 4.88, "polarisation_of_plasmon_and_onset": "across c", "lowest_plasmon_eV": 13.02, "interband_onset_eV": null, "reflectance_percent": {"450 nm": 40, "550 nm": 61, "633 nm": 76, "650 nm": 78}, "permittivity_at_633_nm": {"ε1": -11, "ε2": 7.4}, "interband_ε2": {"0.5 eV": 78, "0.75 eV": 43, "1 eV": 28, "1.25 eV": 20, "1.5 eV": 14, "2 eV": 6.8, "3 eV": 5.9, "5 eV": 6.6}, "plasmonic_quality_−ε1/ε2_at_633_nm": 1.4, "colour_CIELAB": {"L*": 83, "a*": 4, "b*": 20, "C*": 21}, "sunlight_absorbed_by_an_opaque_piece_percent": 29, "daylight_through_a_10_nm_film_percent": 46, "width_of_hyperbolic_range_eV": 0.0, "absorption_of_a_small_sphere_in_water_um2_per_um3": {"400 to 700 nm": 32, "700 to 1350 nm": 3.0}, "mean_interband_ε2_from_800_to_2500_nm": 32}, "structure": {"cell": {"a": 4.298, "c": 25.002}, "sites": [["Y", "3a", 0, 0, 0], ["Pd", "6c", 0, 0, 0.1345], ["Pd", "6c", 0, 0, 0.4022], ["Ga", "6c", 0, 0, 0.2459], ["Al", "3b", 0, 0, 0.5]], "relaxed_in": "r²SCAN", "starting_structure": "a calculated one from the Alexandria database"}, "ground_state": {"method": "r²SCAN", "program": "dft", "energy_above_hull_meV_per_atom": 62, "magnetic_order": "none"}, "notes_on_the_results": {"notes": ["The free electrons' plasma energy is 5.84 eV (6.3 across c and 4.9 along c). The plasmon is given for light polarised across c, where the crystal conducts best. That polarisation's ε₁ first rises through zero at 2.81 eV, but with an ε₂ of 5.5 that is too damped to count as a plasmon. The lowest zero that is sharp, or has little loss, is the plasmon at 13.02 eV.", "Up to 8 eV, the mean ε₂ of the transitions between bands has a local peak of 7.7 at 4.2 eV. For light polarised across c, the ε₂ of the transitions between bands is already over 1 at 0.3 eV, the lowest energy that is looked at, so no onset is given. A clear window, in which it stays under 1 just above the plasmon, is looked for only where the plasmon lies under 5 eV.", "At 633 nm, by axis, ε is −9.9 + 4.6i across c and −12 + 13i along c. Depending on the polarisation, it reflects 79% across c and 69% along c, a contrast of 10 points.", "The absorption of a small sphere of it in water has no strong, clear peak between 0.5 and 5 eV. The sphere's plasmon needs ε₁ near −3.5 and a small ε₂.", "From 4.43 eV to 6.18 eV, ε₁ is negative for one polarisation and positive for another, and that is the widest of several such stretches. But to count as hyperbolic it has to be larger in size than ε₂ in both, and no such range is 0.05 eV wide. Within that stretch it comes nearest at 5.37 eV, where ε is −1.1 + 6.2i across c and 1.1 + 6.0i along c."]}, "run_times": {"this_property": ["r²SCAN single point with independent-particle optics (8 atoms, 500 k-points, 124 bands, k·p interpolation between the k-points): 1.7 min on 4 vCPUs (Intel Xeon)."]}}